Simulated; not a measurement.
{"formula": "Sr2Ag2BiSb", "space_group": "P-6m2", "property": "plasma frequency and Fermi velocity", "method": {"name": "r²SCAN+rVV10", "program": "The DFT code and BoltzTraP2 26.3.1", "known_error": "In our tests on 28 metals, its plasma frequencies missed the measured ones by 13% in the median and were mostly too high, most of all in the magnets Fe and FeSn, at 1.7 and 2.6 times the measured."}, "caution": "Some of these results are doubtful; see the notes after them.", "values": {"plasma_frequency_eV": null, "rms_fermi_velocity_1e5_m_per_s": null, "resistivity_times_mean_free_path_1e-16_ohm_m2": null}, "structure": {"cell": {"a": 4.821, "c": 8.579}, "sites": [["Sr", "2g", 0, 0, 0.2471], ["Ag", "1c", "1/3", "2/3", 0], ["Ag", "1f", "2/3", "1/3", 0.5], ["Bi", "1d", "1/3", "2/3", 0.5], ["Sb", "1e", "2/3", "1/3", 0]], "relaxed_in": "r²SCAN+rVV10", "starting_structure": "a calculated one from the Open Quantum Materials Database"}, "ground_state": {"method": "r²SCAN+rVV10", "program": "dft", "energy_above_hull_meV_per_atom": 4, "magnetic_order": "none"}, "notes_on_the_results": {"notes": ["The sums over the Fermi surface are at 300 K, without spin–orbit coupling. The plasma frequency is Drude's, unscreened. All electrons are taken to have one mean free path λ, which isn't calculated. Correlations that make electrons heavier are left out. The figures below failed a check, so they are only a guide, and aren't given as values.", "The plasma frequency is 0.22 eV in the ab plane and 0.07 along c, with a root mean square of 0.18. The root-mean-square velocity is 3.88 × 10⁵ m/s. On their own k-mesh, these sums have 0.002 states per eV and atom at the Fermi level.", "The resistivity times λ is 5800 × 10⁻¹⁶ Ω m² in the ab plane and 23000 along c, with a harmonic mean of 7700. A product of over 999 isn't given as a value, since it is only rough, and the k-mesh's noise can make it far too low.", "With under 0.02 states per eV and atom at the Fermi level the sums are unsure, since the k-meshes may miss or misjudge such small pockets of carriers. The valence and conduction bands overlap by next to nothing, if at all, so the number of carriers depends strongly on the temperature.", "A plasma frequency under 0.2 eV may be mostly the k-mesh's noise.", "A check of the slopes at some points suggests that the interpolation makes the plasma frequency about 5% too high.", "The remaining notes are on the crystal's structure and ground state.", "The crystal's relaxation began in space group P3m1 with 6 atoms in the primitive cell, and ended within 0.03 Å of the higher symmetry of space group P-6m2.", "The ground state's bands, in r²SCAN+rVV10, touch or overlap only slightly, and that functional can close a real gap."]}, "run_times": {"this_property": ["r²SCAN+rVV10 single point with band energies (6 atoms, 320 k-points, bands at 54 k-points): 26 s on 4 vCPUs (AMD EPYC).", "r²SCAN+rVV10 single point with band energies, 23 runs (6 atoms, 320 k-points): from 13 s (bands at 320 k-points) to 66 s (bands at 1,964 k-points) on 16 vCPUs, summing to 15 min.", "BoltzTraP2, band interpolation and Boltzmann transport, 5 runs (6 atoms, 4 bands): from 4 s (348 irreducible k-points) to 59 s (2,555 irreducible k-points) on 4 vCPUs (AMD EPYC), summing to 82 s.", "BoltzTraP2, band interpolation and Boltzmann transport, 2 runs (6 atoms, 4 bands): 3.1 min (7,452 irreducible k-points) and 14 min (15,715 irreducible k-points) on 32 vCPUs.", "Together these used 13 vCPU-hours."]}}